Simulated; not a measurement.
{"formula": "ZrFe2Al5", "space_group": "Cmme", "property": "Bader charges", "method": {"name": "r²SCAN, with Bader's analysis of the density", "program": "our DFT code", "known_error": "In our tests on over 100 crystals, our DFT code's and VASP's mean charges of an element differed by 0.01 e in the median, and by about 0.3 e at most, in perchlorates, where our DFT code's match a calculation with all the electrons."}, "notes": ["Sites are numbered by element in the order of the structure's list, and are given only where an element's atoms differ by 0.05 e or more.", "A Bader charge is not an oxidation state: in a salt it's usually smaller, and in an alloy it also counts how the atoms share the space.", "Our own script averages the atoms' charges, and gives any maximum of the density on a bond between two like atoms of a non-metal or metalloid to those atoms.", "Electrons between the atoms, as in an electride, count as an atom's unless the density has a maximum there.", "The remaining notes are on the crystal's structure and ground state.", "r²SCAN puts the magnetic metals Cr, Fe and Co too low in energy beside many of their compounds, so one that has been made can seem unstable, most of all where that element is among its competing phases.", "r²SCAN can give a metal moments that are too large, or that the real one lacks, and can choose the wrong order."], "caution": "The crystal's structure or ground state is in some doubt; see the notes after the results.", "structure": {"cell": {"a": 5.579, "b": 15.22, "c": 5.618}, "sites": [["Zr", "4g", 0, 0.25, 0.2453], ["Fe", "8m", 0, 0.0073, 0.2707], ["Al", "4g", 0, 0.25, 0.7487], ["Al", "8j", 0.25, 0.1031, 0], ["Al", "8k", 0.25, 0.1125, 0.5]], "relaxed_in": "r²SCAN", "starting_structure": "a calculated one from the Alexandria database"}, "values": {"mean_charges_e": {"Zr": 0.8, "Fe": -1.56, "Al": 0.46}, "charges_of_unlike_sites_e": {"Al1": -0.35, "Al2": 0.63, "Al3": 0.7}, "mean_basin_volumes_Å3": {"Zr": 16.4, "Fe": 18.8, "Al": 13.1}}, "ground_state": {"method": "r²SCAN", "program": "our DFT code", "energy_above_hull_meV_per_atom": 67, "magnetic_order": "antiferromagnetic", "kind_of_order_is_decided_in_this_method": false}, "notes_on_the_results": {"notes": ["The remaining notes are on the crystal's structure and ground state.", "The crystal's relaxation began in space group I4/mmm with 8 atoms in the primitive cell, and didn't keep that symmetry.", "The magnetic order is undecided, since the lowest states are too close to rank with confidence.", "Against the structure on which the magnetic orders were first compared, the lowest one's relaxation shifts atoms by up to 0.12 Å."]}, "run_times": {"this_property": ["Our DFT code, r²SCAN single point with Bader charges (32 atoms, 288 k-points, spin-polarised): 2.2 min on 16 vCPUs (AMD EPYC)."]}}